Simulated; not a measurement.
{"formula": "RaSr2Te3", "space_group": "P-3m1", "property": "spin–orbit splittings at the band edges", "method": {"name": "r²SCAN with spin–orbit coupling", "program": "dft", "known_error": "In our tests on 11 semiconductors with no atom heavier than tellurium, r²SCAN's split-off energies were typically 5% under the measured ones (in Carrier and Wei, arXiv:cond-mat/0403409), while its gaps are usually too narrow, and its spin splittings have had only one test against measurement (Sakano et al., arXiv:1205.3005)."}, "notes": ["The bands, and so the gap, were made self-consistent with spin–orbit coupling, with no atom moved.", "The crystal has an inversion, which with time reversal keeps every level twofold, so no band's spins are split.", "The remaining notes are on the crystal's structure and ground state.", "Nearly all the compounds of Ra from which the hull is built are copies of like elements' compounds, so a missing competing phase is likelier than usual.", "The gap in r²SCAN+rVV10 is typically 20 to 30% too narrow, by our tests.", "With spin–orbit coupling a gap in r²SCAN+rVV10 is usually too narrow, so it needn't be nearer the real one than the gap without."], "structure": {"cell": {"a": 4.835, "c": 11.899}, "sites": [["Ra", "1a", 0, 0, 0], ["Sr", "2d", "1/3", "2/3", 0.342], ["Te", "1b", 0, 0, 0.5], ["Te", "2d", "1/3", "2/3", 0.8152]], "relaxed_in": "r²SCAN+rVV10", "starting_structure": "a guess, made by putting other elements into another crystal's structure, with its cell estimated from like compounds, by learned potentials and a fit to DFT's volumes"}, "values": {"r²SCAN_gap_without_the_coupling_eV": 2.08, "r²SCAN_gap_with_the_coupling_eV": 1.82, "valence_top_at": "Γ", "conduction_bottom_at": "M", "valence_spin_splitting_meV": 0, "valence_spin_splitting_coefficient_α_eV_Å": 0, "conduction_spin_splitting_meV": 0, "conduction_spin_splitting_coefficient_α_eV_Å": 0}, "ground_state": {"method": "r²SCAN+rVV10", "program": "dft", "energy_above_hull_meV_per_atom": 15, "magnetic_order": "none"}, "notes_on_the_results": {"notes": ["Without the coupling, the valence edge at Γ has three levels within 41 meV. With it, the second pair of levels there lies 34 meV lower than the first, and the third 852 meV lower. The closest fit to one threefold level has a split-off energy of 834 meV. That doesn't count as a value, since without the coupling another level lies 764 meV lower, and the coupling here may be strong enough to mingle the two.", "Without the coupling, the conduction edge isn't a threefold level that lies clear of the other bands, so it gets no split-off energy."]}, "run_times": {"this_property": ["r²SCAN single point, 2 runs (6 atoms): 3 s (50 k-points) and 15 s (243 k-points) on 4 vCPUs.", "r²SCAN single point with band energies, 2 runs (6 atoms, 50 k-points): 11 s (bands at 20 k-points) and 19 s (bands at 52 k-points) on 4 vCPUs (Intel Xeon).", "r²SCAN+SOC single point with band energies (6 atoms, 50 k-points, with a search for the band edges over many further k-points): 2.2 min on 16 vCPUs (Intel Xeon).", "Together these used 39 vCPU-minutes."]}}